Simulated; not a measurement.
{"material": "amorphous SiO₂/largely crystalline HfO₂ with an oxide layer of Po, at 10.9×10¹⁴ cations/cm²", "family": "thinner and thicker dipole layers between amorphous silica and largely crystalline hafnia", "design": {"dopant": "Po", "codopant": null, "share": 50, "cations": 12}, "added_cations_1e14_per_cm2": {"Po": 10.88}, "method": "Learned potentials made this structure. NEP89 quenched the two films, and PET-MAD relaxed them, and then, with every mass set to 25 u, melted the middle of the stack at 5000 K, held it at 3200 K for 4.5 ps, cooled it to 1400 K in 9 ps and then to 100 K, and relaxed it. r²SCAN at 500 eV (PAW, Γ point, dipole correction) then relaxed it for up to 12 steps, towards 0.12 eV/Å. Atoms tagged 0 stayed where the potentials put them, and those tagged 2 moved as one body. The undoped stacks' and crystalline oxides' values were calculated beforehand in the DFT code, with the same PAW files. A threshold shift is the vacuum step of a blank, which is the same stack with a layer of HfO₂, less this stack's. The blank's layer has as many cations as this one. What HSE06 adds to the blank is taken from a blank with eight. No cell was tested for whether bonds still join the silica to the hafnia.", "check_against_measurements": "At this dose the method failed its check. With La, Al and Y, mean shifts from the blank were 0.37 V off, where predicting no shift gives 0.29, though the three came out in the measured order. From the stack with no layer, which wasn't the check's zero, they were 0.20 V off. The measured values were interpolated or scaled from other doses, and the other elements and quantities are unchecked at this one. No measured shift was compared for Po.", "limits": "There is no silicon channel, gate metal or fixed charge, and the layer was put at the interface by hand. The potentials have no explicit long-range electrostatics. PET-MAD's energies favour large dipoles more than r²SCAN's do, so it probably exaggerates differences between layers. The slab's free faces can set its gap. The melt's height is fixed by an assumed volume for each oxide, which the added thickness mostly repeats.", "note": "This is one small glass. Its step scatters from glass to glass by 0.6 to 1.2 V, depending on the layer, so only the mean of many is a prediction. A state's shares are as the DFT code divides it among the atoms, and another division would give other shares.", "zero_of_the_shifts": "The blank only adds HfO₂ to HfO₂, which should shift nothing, yet its vacuum step lies 0.41 ± 0.05 V from that of the stack with no layer, for an unknown cause. So the zero of these shifts is unsure by about that much, and those from the blank were mostly more negative than the measured ones.", "threshold_shift_of_all_cells_V": {"mean": -0.994, "standard_error": 0.062, "cells": 125, "mean_from_the_stack_with_no_layer": -0.578}, "r2SCAN": {"vacuum_step_hafnia_less_silica_eV": -0.358, "slab_gap_eV": 2.971, "highest_filled_state_shares": {"O": 0.95, "Si": 0.0, "Hf": 0.05, "Po": 0.0}, "lowest_empty_state_shares": {"O": 0.49, "Si": 0.01, "Hf": 0.04, "Po": 0.47}, "threshold_shift_V": -0.988, "largest_force_left_eV_per_angstrom": 0.634, "dopants": {"Po": {"effective_coordination_number": 4.45, "oxygen_bond_angstrom": 2.144, "share_of_its_oxygens_on_Si": 0.43, "share_of_its_oxygens_on_Hf": 0.43}}, "Si_O_Si_bridges": 38, "oxygens_on_one_Si": 20, "O_O_bonds": 0}, "HSE06_on_that_structure": {"vacuum_step_hafnia_less_silica_eV": -0.389, "slab_gap_eV": 3.874}, "structure_from_the_learned_potentials": {"cell_angstrom": [10.5, 10.5, 31.0], "elements": "O Si Si Si O O O Si O O O O O O O Si O O Si Si O O Si O O Si O O Si O Si O Si O Si O O O Si O O O O O Si Si O O O Si O O O O Si O O Si O O O O O Si O Si O Si Si Si O O O O Hf O O O Hf Hf O Hf O Hf Hf O O Hf O O O O Hf O O O O Hf Hf O O O Hf O O Hf O O O O Hf O Hf Hf O O Hf Hf Hf O O O O O O O O O Hf O O Hf Hf Hf Hf O O O O Hf O O O O Po O O Po Po O O O O Po O O O Po Po Po Po O Po Po Po O O O O O O Po O O O O O O O O", "tags": "000101011001010100111011011100010111100000010000100101010111101011000101121212111112222212121112122222221121222112121211212212111121221211222111111111111111111111111111111111111111", "positions_angstrom": [[7.743, 0.365, 5.505], [9.655, 6.299, 8.124], [7.18, 1.645, 6.38], [0.244, 5.148, 13.472], [1.966, 5.513, 5.707], [2.277, 3.45, 9.529], [10.245, 7.582, 7.338], [10.189, 7.967, 12.067], [0.623, 8.322, 10.777], [6.762, 8.245, 5.31], [7.498, 1.3, 7.958], [9.968, 3.0, 9.432], [8.402, 5.485, 7.473], [6.188, 2.642, 16.454], [0.429, 5.288, 8.045], [10.403, 2.24, 12.273], [3.124, 0.401, 6.731], [3.268, 7.054, 7.469], [9.868, 8.538, 16.319], [5.234, 3.513, 12.41], [4.784, 4.943, 11.75], [9.973, 4.476, 5.753], [5.278, 6.33, 11.092], [6.871, 6.33, 10.82], [5.882, 6.712, 7.298], [7.81, 7.556, 10.256], [4.274, 6.338, 14.741], [6.878, 8.727, 9.697], [1.796, 0.036, 7.601], [5.55, 1.588, 6.18], [4.544, 6.226, 8.056], [8.609, 8.166, 11.581], [3.195, 3.532, 8.148], [9.9, 4.787, 14.85], [0.726, 8.249, 18.976], [5.227, 0.748, 17.651], [5.562, 3.842, 13.988], [1.057, 1.199, 8.496], [6.973, 10.341, 8.507], [4.412, 6.795, 5.171], [4.245, 4.676, 7.673], [9.366, 8.758, 5.319], [4.045, 2.17, 8.256], [4.842, 7.66, 11.932], [7.913, 9.271, 5.899], [8.308, 4.665, 6.076], [7.144, 5.593, 5.272], [2.264, 9.379, 8.647], [1.004, 1.838, 11.161], [2.872, 6.86, 5.891], [5.365, 10.351, 8.149], [4.537, 6.453, 9.643], [7.734, 9.245, 7.548], [10.237, 6.467, 12.67], [6.051, 6.814, 5.686], [8.267, 8.383, 16.183], [7.751, 3.126, 6.05], [9.776, 10.4, 13.993], [0.017, 1.303, 13.618], [3.232, 0.098, 11.393], [0.188, 7.267, 15.859], [1.903, 3.441, 7.136], [9.044, 6.824, 9.502], [0.908, 4.65, 6.613], [10.298, 9.175, 13.134], [3.71, 0.918, 12.734], [0.64, 10.018, 6.63], [0.274, 8.526, 6.139], [4.538, 0.976, 7.298], [0.977, 2.401, 9.606], [1.712, 7.989, 5.501], [0.403, 3.133, 17.085], [2.424, 0.471, 18.247], [2.245, 5.836, 24.008], [4.636, 2.306, 21.689], [10.218, 2.341, 23.801], [3.394, 9.575, 16.177], [2.246, 9.337, 24.011], [2.002, 3.984, 20.415], [4.618, 5.827, 21.64], [8.0, 0.748, 18.333], [10.272, 9.212, 21.733], [6.27, 8.459, 13.998], [3.711, 9.335, 25.408], [6.376, 0.592, 24.306], [7.491, 2.343, 24.009], [4.963, 5.841, 23.824], [6.376, 7.59, 24.307], [2.16, 7.763, 18.384], [5.006, 0.589, 25.781], [8.898, 1.863, 11.777], [7.822, 4.092, 25.825], [6.848, 7.222, 17.027], [8.612, 2.202, 16.281], [7.737, 7.226, 18.686], [7.488, 9.342, 24.011], [8.585, 9.686, 20.71], [3.711, 2.335, 25.408], [8.968, 2.34, 25.389], [10.26, 7.591, 25.756], [7.82, 0.593, 25.824], [10.217, 5.84, 23.801], [3.71, 5.835, 25.406], [4.963, 9.341, 23.825], [1.007, 9.464, 20.031], [1.876, 0.792, 20.3], [2.563, 7.585, 25.825], [5.745, 2.055, 20.02], [2.563, 4.085, 25.824], [5.007, 7.587, 25.781], [1.132, 0.586, 24.289], [6.106, 3.94, 22.013], [10.218, 6.113, 21.667], [1.131, 4.085, 24.286], [3.591, 0.343, 21.444], [2.563, 0.585, 25.829], [3.138, 5.985, 18.088], [8.968, 5.839, 25.389], [7.223, 0.629, 20.379], [8.882, 7.629, 22.094], [10.262, 4.087, 25.757], [3.187, 2.389, 20.136], [10.259, 0.59, 25.757], [5.007, 4.089, 25.782], [0.979, 7.626, 22.235], [4.964, 2.342, 23.825], [6.164, 0.625, 22.165], [6.053, 9.126, 17.057], [4.744, 9.193, 21.763], [1.362, 5.085, 18.855], [2.246, 2.334, 24.01], [7.463, 7.645, 20.641], [1.131, 7.586, 24.286], [8.967, 9.34, 25.389], [9.55, 2.359, 18.39], [7.49, 5.841, 24.009], [2.034, 5.368, 16.391], [3.524, 4.054, 21.998], [7.821, 7.59, 25.823], [6.376, 4.091, 24.307], [10.216, 9.34, 23.801], [3.686, 7.592, 21.397], [0.863, 0.437, 22.087], [0.847, 4.446, 21.957], [3.329, 4.541, 14.92], [10.463, 3.818, 12.567], [3.33, 2.326, 16.256], [6.818, 9.707, 12.539], [4.594, 2.757, 17.853], [3.659, 5.176, 19.816], [7.314, 5.376, 16.253], [2.366, 8.124, 12.703], [6.079, 6.075, 20.31], [4.245, 9.29, 18.073], [8.412, 2.289, 20.372], [6.136, 7.643, 22.252], [10.311, 8.948, 17.839], [7.938, 2.501, 10.124], [7.553, 3.725, 15.167], [7.068, 0.537, 16.532], [2.646, 8.732, 10.632], [2.752, 0.664, 14.008], [4.003, 8.18, 13.921], [2.099, 0.699, 16.1], [0.02, 5.184, 16.928], [10.403, 7.204, 19.883], [5.182, 0.324, 13.198], [4.352, 4.692, 16.92], [4.746, 7.205, 17.666], [10.181, 9.998, 15.528], [8.811, 4.121, 18.502], [7.24, 4.136, 20.094], [1.826, 5.308, 13.682], [3.922, 2.516, 12.416], [8.463, 5.39, 21.025], [6.46, 2.856, 11.641], [7.36, 0.511, 10.076], [0.647, 2.312, 19.758], [8.148, 0.091, 13.89], [6.031, 9.272, 20.161]]}, "structure_after_r2SCAN": {"cell_angstrom": [10.5, 10.5, 31.0], "elements": "O Si Si Si O O O Si O O O O O O O Si O O Si Si O O Si O O Si O O Si O Si O Si O Si O O O Si O O O O O Si Si O O O Si O O O O Si O O Si O O O O O Si O Si O Si Si Si O O O O Hf O O O Hf Hf O Hf O Hf Hf O O Hf O O O O Hf O O O O Hf Hf O O O Hf O O Hf O O O O Hf O Hf Hf O O Hf Hf Hf O O O O O O O O O Hf O O Hf Hf Hf Hf O O O O Hf O O O O Po O O Po Po O O O O Po O O O Po Po Po Po O Po Po Po O O O O O O Po O O O O O O O O", "tags": "000101011001010100111011011100010111100000010000100101010111101011000101121212111112222212121112122222221121222112121211212212111121221211222111111111111111111111111111111111111111", "positions_angstrom": [[7.743, 0.365, 5.505], [9.655, 6.299, 8.124], [7.18, 1.645, 6.38], [0.33, 5.175, 13.424], [1.966, 5.513, 5.707], [2.285, 3.493, 9.513], [10.245, 7.582, 7.338], [10.287, 8.057, 12.071], [0.712, 8.376, 10.779], [6.762, 8.245, 5.31], [7.498, 1.3, 7.958], [9.969, 3.014, 9.375], [8.402, 5.485, 7.473], [6.533, 2.954, 16.655], [0.429, 5.288, 8.045], [10.426, 2.36, 12.212], [3.124, 0.401, 6.731], [3.268, 7.054, 7.469], [10.213, 8.871, 16.353], [5.356, 3.485, 12.435], [4.879, 4.877, 11.709], [9.973, 4.476, 5.753], [5.344, 6.279, 11.078], [6.945, 6.285, 10.826], [5.882, 6.712, 7.298], [7.859, 7.538, 10.292], [4.568, 6.372, 14.546], [6.919, 8.709, 9.756], [1.796, 0.036, 7.601], [5.55, 1.588, 6.18], [4.544, 6.226, 8.056], [8.687, 8.17, 11.598], [3.195, 3.532, 8.148], [9.964, 4.983, 14.813], [1.178, 8.651, 18.958], [5.875, 0.965, 18.026], [5.674, 3.838, 13.988], [1.057, 1.199, 8.496], [6.973, 10.341, 8.507], [4.412, 6.795, 5.171], [4.245, 4.676, 7.673], [9.366, 8.758, 5.319], [4.045, 2.17, 8.256], [4.895, 7.601, 11.895], [7.913, 9.271, 5.899], [8.308, 4.665, 6.076], [7.144, 5.593, 5.272], [2.264, 9.379, 8.647], [1.055, 1.974, 11.137], [2.872, 6.86, 5.891], [5.365, 10.351, 8.149], [4.583, 6.437, 9.64], [7.734, 9.245, 7.548], [10.459, 6.592, 12.704], [6.051, 6.814, 5.686], [8.611, 8.879, 16.23], [7.751, 3.126, 6.05], [9.971, 10.586, 13.979], [0.148, 1.502, 13.576], [3.153, 0.194, 11.259], [0.366, 7.502, 15.945], [1.903, 3.441, 7.136], [9.088, 6.82, 9.518], [0.908, 4.65, 6.613], [10.336, 9.341, 13.046], [3.749, 0.892, 12.62], [0.64, 10.018, 6.63], [0.274, 8.526, 6.139], [4.538, 0.976, 7.298], [0.986, 2.442, 9.562], [1.712, 7.989, 5.501], [0.906, 3.312, 16.981], [3.059, 0.997, 18.254], [2.62, 6.407, 23.974], [5.02, 2.873, 21.677], [10.593, 2.912, 23.767], [3.63, 9.796, 16.158], [2.621, 9.908, 23.977], [2.367, 4.494, 20.403], [4.959, 6.392, 21.62], [8.56, 1.057, 18.252], [10.583, 9.795, 21.72], [6.6, 8.453, 13.785], [4.087, 9.906, 25.374], [6.751, 1.163, 24.272], [7.866, 2.915, 23.975], [5.338, 6.413, 23.79], [6.751, 8.161, 24.273], [2.605, 8.158, 18.35], [5.382, 1.16, 25.747], [8.986, 1.792, 11.695], [8.197, 4.663, 25.791], [7.196, 7.608, 16.982], [8.947, 2.634, 16.193], [8.084, 7.722, 18.646], [7.864, 9.913, 23.978], [8.88, 10.261, 20.685], [4.086, 2.906, 25.374], [9.343, 2.912, 25.355], [10.636, 8.162, 25.722], [8.195, 1.164, 25.79], [10.592, 6.411, 23.767], [4.085, 6.407, 25.372], [5.338, 9.912, 23.791], [1.37, 9.926, 19.982], [2.272, 1.249, 20.303], [2.938, 8.156, 25.791], [6.06, 2.73, 19.915], [2.939, 4.657, 25.79], [5.382, 8.158, 25.748], [1.507, 1.157, 24.255], [6.517, 4.45, 21.944], [10.582, 6.652, 21.655], [1.506, 4.656, 24.252], [3.972, 0.879, 21.43], [2.938, 1.156, 25.795], [3.518, 6.313, 17.97], [9.343, 6.41, 25.355], [7.478, 1.118, 20.2], [9.235, 8.178, 21.976], [10.637, 4.658, 25.723], [3.525, 2.904, 20.172], [10.634, 1.161, 25.723], [5.382, 4.66, 25.749], [1.299, 8.222, 22.187], [5.339, 2.913, 23.792], [6.538, 1.191, 22.056], [6.262, 9.446, 16.716], [5.091, 9.728, 21.755], [1.755, 5.37, 18.669], [2.621, 2.905, 23.977], [7.768, 8.198, 20.588], [1.506, 8.158, 24.253], [9.342, 9.911, 25.355], [9.981, 2.729, 18.37], [7.865, 6.412, 23.976], [2.39, 5.875, 16.202], [3.917, 4.599, 21.982], [8.196, 8.161, 25.789], [6.751, 4.662, 24.273], [10.592, 9.911, 23.767], [4.026, 8.149, 21.381], [1.24, 0.974, 22.038], [1.232, 4.997, 21.916], [3.569, 4.673, 14.948], [10.296, 3.946, 12.479], [3.98, 2.245, 15.985], [7.114, 9.856, 12.523], [4.754, 2.772, 17.905], [3.933, 5.763, 19.823], [7.624, 5.744, 16.33], [2.559, 8.34, 12.768], [6.445, 6.57, 20.308], [4.647, 9.559, 17.988], [8.708, 2.736, 20.236], [6.49, 8.2, 22.216], [10.8, 9.368, 17.789], [7.983, 2.489, 10.106], [7.816, 4.086, 15.238], [7.476, 0.927, 16.566], [2.714, 8.772, 10.625], [2.815, 0.683, 13.928], [4.285, 8.258, 13.82], [2.423, 0.927, 15.998], [0.413, 5.408, 16.896], [10.898, 7.523, 19.781], [5.159, 0.074, 12.961], [4.515, 4.773, 16.997], [5.157, 7.463, 17.609], [10.597, 10.227, 15.436], [9.338, 4.523, 18.38], [7.623, 4.649, 20.075], [1.903, 5.007, 13.631], [4.07, 2.466, 12.386], [8.902, 5.822, 21.011], [6.588, 2.818, 11.672], [7.375, 0.504, 10.054], [1.032, 2.746, 19.726], [8.336, 0.261, 14.002], [6.323, 9.73, 20.085]]}, "run_times": ["melt and quench of 2 cells with the learned potential PET-MAD, 64 runs (180 atoms): 2,282 to 5,614 s each on 4 vCPUs (AMD EPYC, Intel Xeon).", "r²SCAN relaxation, 125 runs (180 atoms): 620 to 2,383 s each on 16 vCPUs (AMD EPYC, Intel Xeon).", "HSE06 single point, 4 runs (180 atoms): 995 to 1,113 s each on 16 vCPUs (AMD EPYC)."]}